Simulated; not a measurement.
{"material": "amorphous Ga₂O₃", "defect": "interstitial H", "method": "These results are calculated by density functional theory, in the hybrid HSE06 unless a key names another functional. The film is modelled by 6 periodic cells, with no surface, which were chosen from 8 for a low energy and a wide gap. First the learned potential PET-MAD-S 1.6 quenched them from the melt at about 50 K/ps, with springs to keep hot anions from pairing. r²SCAN then aged each by keeping whichever of over 100 local disturbances lowered it, and r²SCAN+rVV10 relaxed it to zero stress. Plain r²SCAN then relaxed its atoms once more. Each site is a random hollow of a cell. The film only relaxes about the defect, and isn't melted or annealed with it, so an impurity that was there during growth may be bonded otherwise. The search can move the defect by a bond or more, and to another place at each charge. Our plane-wave PAW DFT code relaxed each charge at fixed volume and spin, first in r²SCAN (500 eV) from distorted starts and from the neighbouring charges' structures, and then in HSE06 (450 eV) from the best of those, at the k-point (¼, ¼, ¼), with Γ too for the band edges. Spin–orbit coupling and zero-point motion are left out. Charged cells have Kumagai and Oba's correction, and vertical levels that of Gake et al., both in our own code, with the film's dielectric constants from perturbation theory in r²SCAN, at Γ in one to three of its cells.", "known_error": "In our tests, mostly on vacancies, H and main-group guests in oxides and nitrides, a site's thermodynamic level in HSE06 moved by 0.05 eV in VASP at the same structures (root mean square), by 0.2 in a cell four times as large, and by 0.2 with 60% more starts, which moved a mean of six sites by 0.1. Most hardly moved, and a few by 1 eV or more. Those starts moved HSE06's vertical levels by 0.4 eV, and formation energies in both HSE06 and r²SCAN by 0.2, apart from two sites in Si₃N₄. Where we compared them, HSE06's gaps of such cells lay from about 1.5 eV under measured ones (SiO₂ and AlN) to about 1 over (Nb₂O₅), so whether a level near an edge is in a real film's gap isn't settled.", "check_against_measurements": "In HSE06, eleven vertical levels in amorphous oxides were 0.9 eV from measured absorption, photoemission and detrapping energies (root mean square), which misses our bar of 0.6, though an absorption also has the attraction that these leave out. The error in a change was 1.2 eV, against 2.1 for predicting none. HSE06's thermodynamic levels in two silicate glasses failed against redox potentials in melts: under 80% of pairs were in order, and changes were worse than predicting none. A melt compensates each charge and these cells don't, and the errors follow the defect's charge, by about 1 eV for each unit.", "definitions": "A level is the Fermi level at which two relaxed charges are equal in energy, whatever barrier lies between them. A vertical level keeps the atoms of its first charge, and has no attraction between electron and hole. Each method's edges are its own highest filled and lowest empty levels of the same cell with nothing added. They can be tail states, and they and the film's own traps can lie on the miscoordinated atoms that a fast quench leaves. U is the level at which a charge gains an electron less that at which it loses one. It is given only at sites where every carrier is on or beside the defect, so its mean needn't be the difference of the mean levels. A carrier counts as spread if under about half of it lies in a sphere of 15 atoms' volume. So small a cell can't hold a shallow, hydrogen-like state. A state with no unpaired electron is spin-restricted. Each method has its own state of each charge, which is the lowest that it found, except that one with a spread carrier has to be 0.7 eV lower to count, and one with a carrier trapped elsewhere 0.5 eV. Charges that weren't tried can be lower, as the film itself can trap further carriers. A bond is any contact within 0.45 Å of the covalent radii's sum that no third atom bridges at over 80°. Formation energies have the Fermi level at the method's own valence edge, and exchange atoms with H₂ molecules. They leave out what the glass itself gained, where undoing the defect shows a gain. An atom's spin or share is that in its Voronoi cell.", "charges_tried": ["+1", "0", "−1"], "site": "4 of 6", "place_angstrom": [6.63, 8.61, 9.59], "the_host_cells_atoms_by_number_of_bonds_in_r2scan": {"Ga": {"4": 15, "5": 23, "6": 4}, "O": {"3": 53, "4": 10}}, "structure_before_relaxing_made_from_the_r2scan_host": {"lattice_angstrom": [[10.569, -0.073, -0.268], [-0.071, 10.594, 0.08], [-0.266, 0.076, 10.57]], "positions_angstrom": {"Ga1": [5.75, 8.42, 4.75], "Ga2": [0.6, 3.63, 4.98], "Ga3": [1.84, 9.27, 3.07], "Ga4": [3.6, 7.51, 6.93], "Ga5": [6.19, 9.57, 7.2], "Ga6": [1.08, 9.78, 0.24], "Ga7": [9.38, 9.26, 2.07], "Ga8": [5.06, 2.81, 3.34], "Ga9": [3.12, 1.49, 0.92], "Ga10": [7.86, 6.61, 6.37], "Ga11": [5.91, 2.19, 6.37], "Ga12": [7.28, 0.48, 4.23], "Ga13": [10.01, 6.97, 4.43], "Ga14": [1.47, 3.83, 9.96], "Ga15": [7.93, 7.07, 0.19], "Ga16": [7.8, 3.69, 4.24], "Ga17": [5.35, 0.47, 9.79], "Ga18": [3.54, 5.74, 9.87], "Ga19": [9.54, 4.31, 1.7], "Ga20": [6.12, 4.52, 1.06], "Ga21": [9.98, 2.07, 9.99], "Ga22": [9.15, 9.82, 6.56], "Ga23": [0.94, 1.61, 7.55], "Ga24": [0.95, 8.21, 8.66], "Ga25": [3.84, 2.69, 8.31], "Ga26": [8.58, 10.05, 9.67], "Ga27": [7.16, 2.46, 9.34], "Ga28": [0.76, 6.53, 0.89], "Ga29": [4.34, 7.13, 2.34], "Ga30": [9.33, 5.62, 9.03], "Ga31": [4.71, 10.16, 2.38], "Ga32": [2.49, 4.43, 2.23], "Ga33": [7.83, 1.65, 1.48], "Ga34": [2.11, 6.01, 4.49], "Ga35": [7.45, 6.41, 3.06], "Ga36": [10.12, 1.03, 3.78], "Ga37": [4.97, 4.96, 5.73], "Ga38": [6.31, 5.44, 8.51], "Ga39": [8.95, 3.47, 7.28], "Ga40": [2.84, 1.27, 5.24], "Ga41": [1.12, 9.18, 5.79], "Ga42": [4.0, 8.6, 9.93], "O43": [0.43, -0.04, 6.88], "O44": [8.92, 7.64, 2.99], "O45": [-0.41, 0.32, 0.46], "O46": [7.54, 6.81, 8.97], "O47": [5.89, 4.25, 4.35], "O48": [6.12, 6.02, 6.78], "O49": [4.56, 4.07, 2.01], "O50": [2.29, 5.37, 0.38], "O51": [9.59, 3.0, 3.75], "O52": [5.73, 6.98, 3.63], "O53": [3.86, 1.63, 9.93], "O54": [7.19, 0.71, 10.33], "O55": [4.38, 1.34, 2.3], "O56": [2.17, 10.56, 1.52], "O57": [2.04, 2.95, 1.13], "O58": [0.43, 5.53, 5.16], "O59": [4.7, 8.76, 6.19], "O60": [2.31, 4.08, 4.12], "O61": [7.86, 4.58, 2.51], "O62": [4.3, 7.1, 0.54], "O63": [6.68, 6.37, 1.3], "O64": [6.91, 2.1, 3.29], "O65": [10.26, 9.3, 9.02], "O66": [3.53, 6.12, 5.72], "O67": [3.68, 8.76, 2.95], "O68": [2.22, 9.07, 9.74], "O69": [0.75, 8.31, 1.51], "O70": [6.37, 0.44, 5.93], "O71": [5.17, 9.58, 8.74], "O72": [8.52, 0.3, 2.54], "O73": [7.92, 9.82, 7.95], "O74": [8.43, 8.77, 0.51], "O75": [5.74, 1.76, 8.3], "O76": [0.14, 10.06, 3.44], "O77": [9.33, 5.82, 0.39], "O78": [2.75, 1.69, 7.1], "O79": [1.07, 1.89, 9.39], "O80": [8.8, 1.91, 8.52], "O81": [5.22, 4.94, 9.88], "O82": [4.89, 3.67, 7.04], "O83": [0.3, 6.75, 9.53], "O84": [6.77, 2.88, 0.52], "O85": [4.49, 2.01, 4.93], "O86": [3.97, 7.07, 8.64], "O87": [7.25, 8.35, 5.93], "O88": [0.05, 3.09, 6.8], "O89": [1.87, 8.08, 7.09], "O90": [2.86, 4.19, 8.85], "O91": [5.04, 9.78, 0.63], "O92": [2.44, 10.11, 4.85], "O93": [8.91, 0.4, 5.08], "O94": [0.57, 5.19, 2.26], "O95": [6.11, 9.78, 3.55], "O96": [9.38, 2.64, 0.97], "O97": [9.92, 8.24, 5.85], "O98": [7.6, 4.12, 8.68], "O99": [9.11, 5.48, 7.18], "O100": [8.26, 5.86, 4.7], "O101": [1.15, 1.82, 4.69], "O102": [10.25, 3.99, 9.39], "O103": [7.62, 3.04, 6.01], "O104": [1.25, 7.81, 4.33], "O105": [2.91, 6.18, 2.83], "H106": [6.63, 8.61, 9.59]}}, "gap_in_hse06_ev": 3.67, "gap_in_r2scan_ev": 2.52, "levels": [{"charges": "+1/0", "above_valence_edge_in_hse06_ev": null, "below_conduction_edge_in_hse06_ev": null, "notes_on_hse06": ["Here there is no value, as a carrier is spread over the cell at charge 0."]}, {"charges": "0/−1", "above_valence_edge_in_hse06_ev": null, "below_conduction_edge_in_hse06_ev": null, "notes_on_hse06": ["Here there is no value, as a carrier is spread over the cell at charge 0."]}, {"charges": "+1/−1", "above_valence_edge_in_hse06_ev": 3.68, "below_conduction_edge_in_hse06_ev": -0.01, "above_valence_edge_in_r2scan_ev": 2.76, "notes_on_hse06": ["Here it lies above the conduction edge, so charge −1 is at best metastable."]}], "vertical_levels": [{"from_charge": "−1", "to_charge": "0", "above_valence_edge_in_hse06_ev": 0.28, "below_conduction_edge_in_hse06_ev": 3.4}], "states_in_hse06": [{"charge": "+1", "unpaired_electrons": 0, "carriers": "on or beside the defect", "lowest_of_the_charges_tried_at_fermi_levels": "throughout the gap", "formation_energy_in_hse06_ev": -3.08, "formation_energy_in_r2scan_ev": -2.22, "correction_included_in_hse06_ev": 0.16, "bonds_of_the_added_H": "O at 0.97 Å", "unpaired_electrons_tried_in_either_method": [0], "starts": {"HSE06": 1, "r²SCAN": 21}, "largest_force_ev_per_angstrom": 0.034, "relaxed_positions_of_atoms_that_moved_over_0.15_angstrom": {"Ga15": [7.76, 7.05, 0.19], "Ga19": [9.48, 4.42, 1.42], "Ga28": [1.23, 6.58, 1.02], "Ga30": [9.68, 5.64, 9.06], "Ga38": [6.15, 5.17, 8.32], "O46": [6.87, 7.0, 9.02], "O50": [2.45, 5.23, 0.38], "O69": [0.91, 8.32, 1.52], "O77": [9.02, 5.73, 0.09], "O82": [5.0, 3.81, 7.1], "O83": [0.57, 6.76, 9.67], "O94": [0.51, 5.22, 2.07], "O99": [9.07, 5.68, 7.36], "O105": [2.79, 6.23, 2.69], "H106": [6.18, 7.65, 8.84]}}, {"charge": "0", "unpaired_electrons": 1, "carriers": "some spread over the cell", "bonds_of_the_added_H": "O at 0.97 Å", "atoms_with_most_spin": [{"atom": "Ga10", "spin": 0.03, "from_the_added_atom_angstrom": 3.1, "bonds": "O at 1.85, O at 1.86, O at 1.88, O at 1.89 Å"}], "other_minima": [{"uncorrected_energy_over_this_in_hse06_ev": 1.46, "unpaired_electrons": 1, "carriers": "on or beside the defect"}], "unpaired_electrons_tried_in_either_method": [1], "starts": {"HSE06": 2, "r²SCAN": 15}, "largest_force_ev_per_angstrom": 0.044, "relaxed_positions_of_atoms_that_moved_over_0.15_angstrom": {"Ga14": [1.55, 3.71, 9.98], "Ga15": [7.75, 7.06, 0.19], "Ga19": [9.47, 4.42, 1.42], "Ga28": [1.25, 6.57, 1.04], "Ga30": [9.68, 5.64, 9.07], "Ga38": [6.13, 5.17, 8.32], "O46": [6.87, 7.0, 9.01], "O50": [2.45, 5.21, 0.39], "O63": [6.56, 6.32, 1.38], "O68": [2.23, 9.22, 9.68], "O69": [0.91, 8.32, 1.52], "O77": [9.0, 5.73, 0.09], "O82": [4.99, 3.81, 7.1], "O83": [0.59, 6.75, 9.67], "O94": [0.51, 5.22, 2.08], "O99": [9.08, 5.66, 7.35], "O105": [2.79, 6.22, 2.69], "H106": [6.17, 7.64, 8.83]}}, {"charge": "−1", "unpaired_electrons": 0, "formation_energy_in_hse06_ev": 4.28, "formation_energy_in_r2scan_ev": 3.3, "correction_included_in_hse06_ev": 0.14, "bonds_of_the_added_H": "Ga at 1.55 Å", "other_minima": [{"uncorrected_energy_over_this_in_hse06_ev": 0.07, "unpaired_electrons": 0}], "unpaired_electrons_tried_in_either_method": [0], "starts": {"HSE06": 2, "r²SCAN": 15}, "largest_force_ev_per_angstrom": 0.025, "relaxed_positions_of_atoms_that_moved_over_0.15_angstrom": {"Ga10": [7.91, 6.66, 6.56], "Ga15": [7.55, 7.21, 0.07], "Ga19": [9.41, 4.48, 1.39], "Ga28": [1.07, 6.6, 0.92], "O46": [7.75, 6.86, 8.55], "O51": [9.57, 2.86, 3.84], "O52": [5.67, 6.95, 3.79], "O63": [6.51, 6.38, 1.52], "O69": [0.9, 8.33, 1.52], "O71": [5.06, 9.71, 8.69], "O77": [8.76, 5.74, 0.16], "O81": [5.32, 5.06, 9.89], "O94": [0.44, 5.3, 2.07], "O99": [9.27, 5.37, 7.17], "O100": [8.24, 5.95, 4.83], "O102": [10.27, 4.06, 9.57], "H106": [6.03, 7.86, 9.94]}}]}